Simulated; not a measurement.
{"formula": "Mg8Pt2Sn", "space_group": "C2/m", "property": "relaxed structure and formation energy", "method": {"name": "r²SCAN", "program": "our DFT code", "known_error": "On alloys and other crystals with few anions or none in our tests, it missed measured formation enthalpies by 0.05 eV per atom and volumes by 1.5% on average. Its competing phases and elements may have used any of our builds. Put on one zero, their energies agreed within 0.13 meV per atom in nine of ten, but about one magnetic run in fifty ended in another state."}, "notes": ["A learned potential took the relaxation's first steps, and DFT finished it. No distortion of lower symmetry was looked for, except any that an order of spins or orbitals brings, so the crystal may be unstable against one.", "The values with spin–orbit coupling rest on a further run, with no atom moved. All the others leave it out. In our tests on six compounds, our DFT code and VASP differed by 0.01 eV per atom on average in the coupling's effect on the formation energy.", "The hull is built from a list of measured and predicted phases of these elements, in the same method. Most of those were relaxed by a learned potential and then loosely by DFT, which in a few left the potential's cell as it was.", "In our tests the cohesive energies of 22 transition metals missed by 0.4 eV per atom on average, and a compound carries its elements' errors in proportion.", "The states at the Fermi level are averaged over about 0.1 eV.", "A label such as Mg1 counts that element's sites, in the structure's order.", "The formation energy is relative to hcp Mg, fcc Pt and grey Sn.", "Our list of phases has no other structure of this formula, so none was compared.", "r²SCAN puts grey tin, the reference for Sn, about 0.1 eV per atom too far below white tin, the metal (against the real difference in Mehl et al., arXiv:2010.07168). So a metal's formation energy can be about 0.1 eV too high for each Sn atom, as our fit to measured intermetallics also finds, with a wide scatter. That changes its energy above the hull only where elemental Sn is a competing phase."], "values": {"formation_energy_eV_per_atom": -0.481, "energy_above_hull_meV_per_atom": 40, "cohesive_energy_eV_per_atom": 3.05, "band_gap_eV": 0.0, "states_at_fermi_level_per_eV_per_atom": 0.32, "unenhanced_sommerfeld_coefficient_mJ_per_K2_per_mol_of_atoms": 0.76, "density_g_per_cm3": 5.3, "volume_Å3_per_atom": 20.02, "magnetic_order": "none", "formation_energy_with_spin_orbit_eV_per_atom": -0.469, "band_gap_with_spin_orbit_eV": 0.0, "states_at_fermi_level_with_spin_orbit_per_eV_per_atom": 0.33, "dimensions_of_bonding": 3, "is_polar": false, "nearest_neighbours_Å": {"Mg–Pt": 2.64, "Mg–Sn": 2.94}, "neighbours": {"Mg1": "2 Pt at 2.65 Å (114° apart), 6 Mg at 2.92 to 3.10 Å and 1 Sn at 2.94 Å", "Mg2": "3 Pt (1 at 2.68 and 2 at 2.87 Å), 8 Mg at 2.96 to 3.22 Å and 1 Sn at 3.02 Å [distorted cuboctahedron]", "Mg3": "3 Pt (1 at 2.71 and 2 at 2.94 Å), 10 Mg at 2.92 to 3.61 Å and 2 Sn at 3.67 Å", "Mg4": "1 Pt at 2.64 Å, 2 Sn at 2.96 Å and 8 Mg at 3.01 to 3.47 Å [1 more Pt at 3.38 Å]", "Pt": "9 Mg at 2.64 to 2.94 Å", "Sn": "12 Mg (8 at 2.94 to 3.02 and 4 at 3.67 Å)"}, "lowest_mixture_of_other_formulas": [{"formula": "Mg3Pt", "space_group": "P6_3cm", "share_of_atoms": 0.727, "formation_energy_eV_per_atom": -0.62, "structure_is_from": "the Materials Project"}, {"formula": "Mg2Sn", "space_group": "Fm-3m", "share_of_atoms": 0.273, "formation_energy_eV_per_atom": -0.26, "structure_is_from": "the Materials Project"}], "energy_above_that_mixture_meV_per_atom": 40}, "structure": {"cell": {"a": 15.835, "b": 4.451, "c": 6.821, "beta": 113.65}, "sites": [["Mg", "4i", 0.1065, 0, 0.4662], ["Mg", "4i", 0.1785, 0, 0.9397], ["Mg", "4i", 0.3062, 0, 0.7074], ["Mg", "4i", 0.4728, 0, 0.2554], ["Pt", "4i", 0.3204, 0, 0.3246], ["Sn", "2a", 0, 0, 0]], "relaxed_in": "r²SCAN", "before_relaxation": {"source": "a calculated one from the Alexandria database", "space_group": "C2/m", "cell": {"a": 15.879, "b": 4.497, "c": 6.857, "beta": 113.46}, "sites": [["Mg", "4i", 0.1076, 0, 0.4654], ["Mg", "4i", 0.1789, 0, 0.9393], ["Mg", "4i", 0.3069, 0, 0.7092], ["Mg", "4i", 0.4735, 0, 0.2564], ["Pt", "4i", 0.3201, 0, 0.3253], ["Sn", "2a", 0, 0, 0]]}}, "notes_on_the_results": {"notes": ["The relaxed crystal is itself among the listed phases, one from Alexandria.", "No moments survive from a start with parallel spins."]}, "run_times": {"relaxation_and_ground_state": ["The learned potential PET-MAD, first guess at the structure, which DFT may not use (11 atoms): 12 s on 4 vCPUs (AMD EPYC).", "Our DFT code, r²SCAN single point, 2 runs (11 atoms): 12 s (160 k-points, light settings) and 18 s (48 k-points, spin-polarised) on 4 vCPUs (AMD EPYC).", "Our DFT code, r²SCAN single point, 2 runs (11 atoms): 6 s (160 k-points, spin-polarised, light settings) and 13 s (432 k-points) on 16 vCPUs (AMD EPYC).", "Our DFT code, r²SCAN relaxation, 2 runs (11 atoms, 5 steps): 11 s (200 k-points) and 18 s (432 k-points) on 16 vCPUs (AMD EPYC).", "Our DFT code, r²SCAN single point with band energies (11 atoms, 192 k-points, bands at 282 k-points): 13 s on 16 vCPUs (AMD EPYC).", "Our DFT code, r²SCAN single point with density of states (11 atoms, 135 k-points, 1,080-point k-mesh for the density of states): 11 s on 16 vCPUs (AMD EPYC).", "Our DFT code, r²SCAN+SOC single point with density of states (11 atoms, 135 k-points, 1,080-point k-mesh for the density of states): 43 s on 16 vCPUs (AMD EPYC).", "Together these used 33 vCPU-minutes."]}}